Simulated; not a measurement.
{"formula": "K2MoI4Cl2", "space_group": "C2/m", "property": "magnetic ground state among collinear orders", "method": {"name": "r²SCAN+U+rVV10 (U = 2.7 eV on Mo)", "program": "dft", "known_error": "On oxides and halides with a U in our tests, it told rightly whether a magnet has a net moment or is an antiferromagnet in 158 of 184, missed measured ordered moments by 0.3 μB on average, and gave an order to 10 of 11 that really have none. Its competing phases and elements may have used any of our builds. Put on one zero, their energies agreed within 0.13 meV per atom in nine of ten, but about one magnetic run in fifty ended in another state."}, "notes": ["The moments are spins alone, and a site's is that within a sphere whose radius is about 0.4 of its atom's shortest bond. That holds only a third to three quarters of a 4d or 5d ion's spin.", "The values with spin–orbit coupling rest on a further run, with no atom moved and the spins started along c. All the others leave it out.", "The ground state's two gaps alone don't show whether spin–orbit coupling has inverted the bands."], "caution": "Some of these results are doubtful; see the notes after them.", "values": {"magnetic_order": "ferromagnetic", "kind_of_order_is_decided_in_this_method": false, "net_moment_μB_per_formula_unit": 2.0, "magnetisation_T": 0.075, "site_moments_μB": {"Mo": 1.53}, "with_spin_orbit": {"sizes_of_spin_moments_μB": {"Mo": 1.56}, "net_spin_moment_μB_per_formula_unit": 2.02}, "without_it_on_the_same_k_points": {"sizes_of_spin_moments_μB": {"Mo": 1.53}, "net_spin_moment_μB_per_formula_unit": 2.0}, "list_of_orders": [{"order": "parallel spins", "energy_meV_per_magnetic_atom": 0}, {"order": "spins opposed in half of the Mo–Mo pairs at 7.43 Å and half at 7.45 Å", "energy_meV_per_magnetic_atom": 0.5}, {"order": "spins opposed in none of the Mo–Mo pairs at 7.43 Å and all at 7.45 Å", "energy_meV_per_magnetic_atom": 0.9}, {"order": "spins opposed in all of the Mo–Mo pairs at 7.43 Å and none at 7.45 Å", "energy_meV_per_magnetic_atom": 2.2}]}, "structure": {"cell": {"a": 12.546, "b": 8.041, "c": 7.996, "beta": 129.86}, "sites": [["K", "4i", 0.2508, 0, 0.7956], ["Mo", "2a", 0, 0, 0], ["I", "8j", 0.0333, 0.2452, 0.278], ["Cl", "4i", 0.2428, 0, 0.1937]], "relaxed_in": "r²SCAN+U+rVV10 (U = 2.7 eV on Mo)", "starting_structure": "a calculated one from the Alexandria database"}, "ground_state": {"method": "r²SCAN+U+rVV10", "program": "dft", "energy_above_hull_meV_per_atom": 96}, "notes_on_the_results": {"notes": ["By their coarse meshes of k-points, the list's energies can be several meV off.", "The magnetic order is undecided, since the lowest states are too close to rank with confidence. One of them has opposed spins and no net moment, and the values are for another.", "This is the lowest state found from seven collinear starts. The list's distances and energies, per Mo, are from rougher runs with fewer k-points, on the structure relaxed from parallel spins. With the full k-points, and relaxed only where that promised a gain, the best other state lies 0.4 meV per Mo higher. The gap depends on the order: in r²SCAN+U+rVV10 and on the same k-points, another state, with opposed spins and no net moment, has a gap that is 0.18 eV wider. The list leaves out further states, from +4.1 up.", "The electrons with a U may settle in several states, and this is the lowest that a search found in this cell.", "The gap in r²SCAN+U+rVV10 may be too narrow, but a U on Mo or W can also open a gap in a crystal that is really a metal."]}}